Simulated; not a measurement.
{"formula": "SrLa5F17", "space_group": "P1", "property": "Seebeck coefficient against doping and temperature", "of": {"carriers": "electrons"}, "method": {"name": "Boltzmann equation at a constant relaxation time, on r²SCAN's bands with spin–orbit coupling", "program": "The DFT code and BoltzTraP2 26.3.1", "known_error": "In our only tests with gaps over 1 eV in r²SCAN, on three oxides and TiCoSb, whose gaps reach 2.2 eV, it fell short of all 14 measured coefficients, typically by a third."}, "notes": ["BoltzTraP2 interpolated the bands from 159 k-points that symmetry leaves distinct, and misses further points near the edges by about 1 meV.", "Each mass is that of one parabolic band with as many electrons and the same conductivity or Seebeck coefficient.", "The values without an axis are for grains of all orientations side by side. In so low a symmetry the axes are the conductivity's principal ones, which are found anew at each doping and temperature.", "While one sign of carrier conducts, the coefficient depends on how the relaxation time changes with energy, and not on its length. The second set of values has scattering in proportion to the density of states, which in doped crystals missed measurements by more, nearly always falling short, and sometimes had the wrong sign.", "Doping only moves the Fermi level in the static crystal's bands, which is crude at 10²¹ per cm³. Phonon drag and polarons are left out, and whether the crystal can be so doped or so heated isn't calculated.", "The remaining notes are on the crystal's structure and ground state.", "The gap of a halide in r²SCAN is typically 25 to 35% too narrow, by our tests."], "caution": "Some of these results are doubtful; see the notes after them.", "structure": {"cell": {"a": 7.118, "b": 7.215, "c": 7.342, "alpha": 89.28, "beta": 89.6, "gamma": 60.61}, "sites": [["Sr", "1a", 0.0011, 0.009, -0.0025], ["La", "1a", 0.3438, 0.3278, 0.0323], ["La", "1a", 0.3442, 0.0101, 0.5267], ["La", "1a", 0.6478, 0.3584, 0.5311], ["La", "1a", 0.6794, 0.6729, 0.0323], ["La", "1a", 0.9943, 0.6639, 0.5312], ["F", "1a", 0.0257, 1.0074, 0.6452], ["F", "1a", 0.0276, 0.6378, 0.2016], ["F", "1a", 0.2601, 1.0301, 0.2131], ["F", "1a", 0.299, 0.3774, 0.6947], ["F", "1a", 0.3167, 0.6861, 0.4738], ["F", "1a", 0.3693, 0.3096, 0.3607], ["F", "1a", 0.3497, 0.6587, 0.9999], ["F", "1a", 0.383, 0.0038, 0.8597], ["F", "1a", 0.6571, 0.646, 0.6958], ["F", "1a", 0.6643, 0.0032, 0.1074], ["F", "1a", 0.7062, 0.3468, 0.2072], ["F", "1a", 0.6618, 0.2883, 0.8516], ["F", "1a", 0.6568, 0.7094, 0.3614], ["F", "1a", 0.6809, 0.009, 0.5483], ["F", "1a", 0.9437, 0.7316, 0.8485], ["F", "1a", 0.9955, 0.3384, 0.4886], ["F", "1a", 1.0035, 0.3519, -0.0401]], "relaxed_in": "r²SCAN", "starting_structure": "a calculated one from the Materials Project"}, "values": {"net_doping_per_cm3": [1e+18, 1e+19, 1e+20, 1e+21], "seebeck_coefficient_microvolt_per_K": {"300 K": [-836, -638, -440, -242], "600 K": [-879, -681, -482, -283], "900 K": [-911, -712, -514, -315]}, "seebeck_coefficient_with_scattering_by_density_of_states_microvolt_per_K": {"300 K": [-856, -658, -459, -259], "600 K": [-874, -675, -476, -276], "900 K": [-896, -698, -499, -300]}, "seebeck_coefficient_by_axis_microvolt_per_K": {"best conducting": {"300 K": [-850, -651, -453, -258], "600 K": [-890, -692, -493, -293], "900 K": [-914, -716, -517, -318]}, "second": {"300 K": [-880, -682, -485, -284], "600 K": [-892, -694, -495, -295], "900 K": [-919, -721, -522, -323]}, "third": {"300 K": [-768, -569, -368, -159], "600 K": [-815, -617, -418, -218], "900 K": [-868, -670, -471, -273]}}, "conductivity_over_relaxation_time_1e18_per_ohm_m_s": {"300 K": [0.00012, 0.0012, 0.012, 0.11], "600 K": [7.3e-05, 0.00073, 0.0073, 0.071], "900 K": [4.6e-05, 0.00046, 0.0046, 0.045]}, "conductivity_over_relaxation_time_by_axis_1e18_per_ohm_m_s": {"best conducting": {"300 K": [0.00015, 0.0015, 0.015, 0.14], "600 K": [0.0001, 0.001, 0.01, 0.1], "900 K": [6.8e-05, 0.00068, 0.0068, 0.066]}, "second": {"300 K": [0.00011, 0.0011, 0.011, 0.11], "600 K": [8.2e-05, 0.00082, 0.0082, 0.08], "900 K": [5.5e-05, 0.00055, 0.0054, 0.053]}, "third": {"300 K": [9.8e-05, 0.00098, 0.0096, 0.082], "600 K": [3.4e-05, 0.00034, 0.0034, 0.03], "900 K": [1.7e-05, 0.00017, 0.0017, 0.015]}}, "fermi_level_above_the_conduction_band_bottom_eV": {"300 K": [-0.22, -0.16, -0.1, -0.03], "600 K": [-0.47, -0.35, -0.23, -0.11], "900 K": [-0.74, -0.56, -0.38, -0.2]}, "conductivity_mass_in_electron_masses": {"300 K": [240, 240, 240, 250], "600 K": [380, 380, 390, 400], "900 K": [610, 610, 610, 630]}, "seebeck_mass_in_electron_masses": {"300 K": [14, 14, 14, 14], "600 K": [9.9, 9.9, 9.9, 9.6], "900 K": [8.4, 8.4, 8.4, 8.2]}, "highest_power_factor_over_relaxation_time_1e10_W_per_m_K2_s": {"300 K": 0.65, "600 K": 0.57, "900 K": 0.45}, "doping_at_that_power_factor_per_cm3": {"300 K": 1e+21, "600 K": 1e+21, "900 K": 1e+21}, "seebeck_coefficient_at_that_power_factor_microvolt_per_K": {"300 K": -242, "600 K": -283, "900 K": -315}, "gap_of_these_bands_eV": 6.89}, "ground_state": {"method": "r²SCAN", "program": "dft", "energy_above_hull_meV_per_atom": 28, "magnetic_order": "none"}, "notes_on_the_results": {"notes": ["The electrons are so heavy that they may hop rather than move in bands, which the calculation assumes.", "The bands have a gap of 6.89 eV, against a gap of 6.97 eV without spin–orbit coupling. r²SCAN puts empty f bands too low and filled ones too high, so these results would be unreliable if the narrow f bands of La lay near a band edge, which this calculation doesn't tell.", "Within 0.3 eV of their bottom, the conduction bands have minima at the zone-boundary point k = (0, 0.5, 0) (one valley), at Γ (one valley, 0.04 eV higher), at the zone-boundary point k = (0.5, 0, 0) (one valley, in one spin–orbit branch, 0.10 eV higher), at the zone-boundary point k = (0, 0.5, 0) (one valley, in one spin–orbit branch, 0.11 eV higher) and further off at other points. Here k is in the reciprocal axes of the conventional cell. Valleys with a barrier of under 15 meV between them count as one. Where the coupling parts the spins, a valley that is named for a point may lie beside it.", "The highest power factor is sought among the dopings of 10¹⁷ to 10²¹ per cm³ that give the coefficient the carriers' own sign, and leave the Fermi level within 0.5 eV of the gap. At 300, 600 and 900 K it is still rising at one of those limits.", "The remaining notes are on the crystal's structure and ground state.", "The crystal's relaxation moved far from the starting structure."]}, "run_times": {"this_property": ["r²SCAN+SOC single point with band energies, 2 runs (23 atoms, 48 k-points): 1.7 min (bands at 134 k-points) and 2.9 min (bands at 61 k-points) on 16 vCPUs.", "BoltzTraP2, band interpolation and Boltzmann transport (23 atoms, 100 bands, 159 irreducible k-points): 18 s on 4 vCPUs (AMD EPYC).", "BoltzTraP2, band interpolation and search for valleys (23 atoms, 100 bands, 159 irreducible k-points): 4 s on 4 vCPUs (AMD EPYC).", "Together these used 75 vCPU-minutes."]}}